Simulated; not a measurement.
{"guest": "P", "face": "ε-TaN(10-11)", "about": "P in place of Ta, from the face inwards. That bears on whether it gathers at the face of a growing film of TaN, or is buried in it. The face was cut from the crystal with a = 5.21, c = 2.91 Å, with N outermost.", "method": "Plane-wave PAW DFT in VASP 6.6.1, with its usual datasets at 450 eV. rev-vdW-DF2 made the structures, from the proposals of the learned potential PET-MAD. RPBE, BEEF-vdW and r²SCAN+rVV10 are single points on those, with all lengths scaled to each one's own lattice. The face is an ideal one, in a small cell with no other defect, and energies are electronic unless they say otherwise. The slab is Ta45N45, 11.6 Å thick with its lowest 33 atoms held, in a cell of 0.84 nm² by 25.2 Å. Its k-mesh is 2×2 shifted for structures and 4×4 shifted for energies, which are extrapolated from a Gaussian smearing of 0.2 eV, and have a dipole correction. The slab's runs have no spin, and each state was tested for a magnet from one start in rev-vdW-DF2. Against rev-vdW-DF2's, lengths are +0.8% in RPBE, +0.4% in BEEF-vdW, -0.2% in r²SCAN+rVV10. The guest is counted from PH3 less 3/2 H2, in the gas, and the atom that it replaces from solid Ta, which needn't be in equilibrium with this compound.", "search": "One Ta atom was replaced in each of 4 of its planes, which belong to 2 unlike sublattices. Energies are compared within each. At each site, PET-MAD relaxed 32 starts up to 1.5 Å off the site, and DFT the lowest one or two that stayed within 2.4 Å of it and left the other atoms on theirs. Any structure in which whole planes of the film had slid was set aside, even if lower, since these values are for the unfaulted film. The guest may be lower between the atoms, on top of the face, or where a neighbour has filled the site, none of which is sought here, and nor is any barrier.", "known_errors": ["Our check against measurements, mostly quoted ones, had only lone atoms in pure metals, with no halogen and only two on a lattice site. It added the interstitials' zero-point energies. For the deepest H's energy against the enthalpy of solution in the bulk, in 14 cases (H), rev-vdW-DF2 was off by a mean 0.11 eV (24% of their mean size), and by 21% in the changes between them, which met our mark. The first figure is 42% in RPBE, 52% in BEEF-vdW and 23% in r²SCAN+rVV10. For the face's state against the deepest, beside the enthalpy of segregation, in 15 cases (C, S, Si and H), rev-vdW-DF2 was off by a mean 0.29 eV (23% of their mean size), and by 56% in the changes between them, which missed our mark. The first figure is 25% in RPBE, 25% in BEEF-vdW and 30% in r²SCAN+rVV10. Those on a lattice site were off by 0.70 eV (50%) and 0.75 eV (79%), against measurements that we had marked beforehand as weak.", "In random samples, the differences between a case's states and tops moved by a mean 0.01 eV (1% of their mean size) and at most 0.10 eV, in 174 cases, with two more k-points each way in rev-vdW-DF2. Lone atoms' formation energies then moved by a mean 0.01 eV (1% of their mean size) and at most 0.14 eV, in 171 cases. The Bader charges' grid wasn't tested.", "Our DFT code, a second code with its own datasets, differed on the energies between states and tops by a mean 0.02 eV (1% of their mean size) and at most 0.14 eV, in 122 cases, and in r²SCAN+rVV10 by a mean 0.02 eV (1% of their mean size) and at most 0.15 eV, in 122 cases. It didn't repeat the formation energies.", "On lattice sites, a larger slab moved those differences in rev-vdW-DF2 by a mean 0.11 eV (13% of their mean size) and at most 0.53 eV, in 18 cases, and the formation energies by a mean 0.09 eV (5% of their mean size) and at most 0.59 eV, in 20 cases.", "Between the atoms, a larger slab moved those differences in rev-vdW-DF2 by a mean 0.08 eV (4% of their mean size) and at most 0.37 eV, in 9 cases, and the formation energies by a mean 0.05 eV (4% of their mean size) and at most 0.20 eV, in 9 cases.", "With three times the starts, on the same potential, 1 of 119 states and 1 of 15 tops were new or over 0.05 eV lower."], "sites": [{"site_under_the_outermost_atoms_Å": 0.6, "sublattice": "A", "the_guest_lies": "beside or over the vacancy, rather than in it", "formation_energy_eV": {"rev-vdW-DF2": 0.92, "RPBE": 0.95, "BEEF-vdW": 0.68, "r²SCAN+rVV10": 1.12, "range": "0.44 eV, 48% of their mean size", "signs": "agree"}, "energy_over_that_at_3.7_Å_eV": {"rev-vdW-DF2": -4.35, "RPBE": -4.49, "BEEF-vdW": -4.51, "r²SCAN+rVV10": -4.75, "range": "0.40 eV, 9% of their mean size", "signs": "agree"}, "in_rev-vdW-DF2": {"move_off_the_site_Å": 2.33, "height_over_the_clean_face's_outermost_atoms_Å": 0.92, "nearest_neighbours_Å": {"N": [1.68], "Ta": [2.48]}, "bader_charge_e": 0.36, "largest_move_of_a_film_atom_Å": 0.2, "it_and_its_neighbours_Å": "P 0.00 0.00 0.92; N 1.37 0.59 0.15; Ta -0.19 1.10 -1.29"}}, {"site_under_the_outermost_atoms_Å": 0.9, "sublattice": "B", "the_guest_lies": "beside or over the vacancy, rather than in it", "formation_energy_eV": {"rev-vdW-DF2": 2.03, "RPBE": 2.11, "BEEF-vdW": 1.82, "r²SCAN+rVV10": 2.25, "range": "0.43 eV, 21% of their mean size", "signs": "agree"}, "energy_over_that_at_3.3_Å_eV": {"rev-vdW-DF2": -1.77, "RPBE": -2.08, "BEEF-vdW": -2.08, "r²SCAN+rVV10": -1.97, "range": "0.31 eV, 16% of their mean size", "signs": "agree"}, "in_rev-vdW-DF2": {"move_off_the_site_Å": 1.57, "height_over_the_clean_face's_outermost_atoms_Å": -0.07, "nearest_neighbours_Å": {"N": [1.81], "Ta": [2.53, 2.54]}, "bader_charge_e": -0.01, "largest_move_of_a_film_atom_Å": 1.15, "it_and_its_neighbours_Å": "P 0.00 0.00 -0.07; N -0.39 0.56 -1.75; Ta -1.43 2.04 -0.52; Ta 1.50 1.68 -1.24"}}, {"site_under_the_outermost_atoms_Å": 3.3, "sublattice": "B", "the_guest_lies": "in the site", "formation_energy_eV": {"rev-vdW-DF2": 3.79, "RPBE": 4.19, "BEEF-vdW": 3.9, "r²SCAN+rVV10": 4.23, "range": "0.44 eV, 11% of their mean size", "signs": "agree"}, "in_rev-vdW-DF2": {"move_off_the_site_Å": 0.53, "height_over_the_clean_face's_outermost_atoms_Å": -2.89, "nearest_neighbours_Å": {"N": [1.77, 1.79, 1.8], "Ta": [2.4]}, "bader_charge_e": 1.5, "largest_move_of_a_film_atom_Å": 0.4, "it_and_its_neighbours_Å": "P 0.00 0.00 -2.89; N 1.21 -1.22 -3.32; N -1.56 -0.80 -2.55; N -0.18 1.29 -4.13; Ta 0.70 1.02 -0.83"}}, {"site_under_the_outermost_atoms_Å": 3.7, "sublattice": "A", "the_guest_lies": "in the site", "formation_energy_eV": {"rev-vdW-DF2": 5.27, "RPBE": 5.44, "BEEF-vdW": 5.2, "r²SCAN+rVV10": 5.87, "range": "0.67 eV, 12% of their mean size", "signs": "agree"}, "in_rev-vdW-DF2": {"move_off_the_site_Å": 0.57, "height_over_the_clean_face's_outermost_atoms_Å": -3.35, "nearest_neighbours_Å": {"N": [1.8, 1.89], "Ta": [2.74]}, "bader_charge_e": 0.99, "largest_move_of_a_film_atom_Å": 0.11, "it_and_its_neighbours_Å": "P 0.00 0.00 -3.35; N -0.65 0.60 -1.79; N -1.54 -0.65 -4.24; Ta -2.59 0.73 -2.87"}}], "doubts": ["Some of these results are doubtful; see the notes after them."], "notes_on_the_results": {"doubts": ["The state at 0.9 Å isn't the lowest that was found. A structure with one of the film's atoms moved by over 1.5 Å lies 0.61 eV lower, in rev-vdW-DF2 on the structures' mesh, and such structures weren't sought for themselves.", "The state at 3.7 Å isn't the lowest that was found. A structure with one of the film's atoms moved by over 1.5 Å lies 0.97 eV lower, in rev-vdW-DF2 on the structures' mesh, and such structures weren't sought for themselves."]}, "run_times": ["rev-vdW-DF2 single points on a crystal at several volumes in VASP, 2 runs (1 to 6 atoms): 398 to 472 s each on 16 vCPUs (AMD EPYC).", "RPBE single points on a crystal at several volumes in VASP, 2 runs (1 to 6 atoms): 25 to 100 s each on 16 vCPUs (AMD EPYC).", "BEEF-vdW single points on a crystal at several volumes in VASP, 2 runs (1 to 6 atoms): 386 to 478 s each on 16 vCPUs (AMD EPYC).", "r²SCAN+rVV10 single points on a crystal at several volumes in VASP, 2 runs (1 to 6 atoms): 97 to 345 s each on 16 vCPUs (AMD EPYC, Intel Xeon).", "a search with the learned potential PET-MAD, 5 runs (90 atoms): 58 to 92 s each on 16 vCPUs (AMD EPYC, Intel Xeon).", "rev-vdW-DF2 relaxation of a slab in VASP, with the learned potential PET-MAD choosing the steps, 11 runs (90 atoms): 681 to 3,044 s each on 16 vCPUs (AMD EPYC, Intel Xeon).", "rev-vdW-DF2 single point on a slab in VASP, with Bader's charges by critic2, 5 runs (90 atoms): 1,025 to 1,447 s each on 16 vCPUs (AMD EPYC, Intel Xeon).", "RPBE, BEEF-vdW and r²SCAN+rVV10 single points on a slab in VASP, 5 runs (90 atoms): 3,961 to 4,861 s each on 16 vCPUs (AMD EPYC, Intel Xeon).", "rev-vdW-DF2 test for spin in VASP, 5 runs (90 atoms): 1,177 to 1,548 s each on 16 vCPUs (AMD EPYC, Intel Xeon).", "rev-vdW-DF2 relaxation of a molecule, and its single points in four functionals, in VASP, 2 runs (2 to 4 atoms): 132 to 197 s each on 16 vCPUs (AMD EPYC)."]}